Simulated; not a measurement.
{"formula": "Zn4TlP3", "space_group": "R-3m", "property": "relaxed structure and formation energy", "method": {"name": "r²SCAN", "program": "our DFT code", "known_error": "On compounds other than oxides and halides in our tests, it missed measured formation enthalpies by 0.06 eV per atom and volumes by 1.6% on average. Its competing phases and elements may have used any of our builds. Put on one zero, their energies agreed within 0.13 meV per atom in nine of ten, but about one magnetic run in fifty ended in another state."}, "notes": ["A learned potential took the relaxation's first steps, and DFT finished it. No distortion of lower symmetry was looked for, except any that an order of spins or orbitals brings, so the crystal may be unstable against one.", "The values with spin–orbit coupling rest on a further run, with no atom moved. All the others leave it out. In our tests on six compounds, our DFT code and VASP differed by 0.01 eV per atom on average in the coupling's effect on the formation energy.", "The hull is built from a list of measured and predicted phases of these elements, in the same method. Most of those were relaxed by a learned potential and then loosely by DFT, which in a few left the potential's cell as it was.", "Without spin–orbit coupling, which lowers free atoms of Tl, Pb, Bi and Po, the cohesive energy is too high.", "The states at the Fermi level are averaged over about 0.1 eV.", "A label such as Zn1 counts that element's sites, in the structure's order.", "The formation energy is relative to hcp Zn, hcp Tl and black P (measured enthalpies usually start from red P or else from white P, which lies higher).", "Our list of phases has no other structure of this formula, so none was compared."], "values": {"formation_energy_eV_per_atom": -0.211, "energy_above_hull_meV_per_atom": 37, "cohesive_energy_eV_per_atom": 2.48, "band_gap_eV": 0.0, "states_at_fermi_level_per_eV_per_atom": 0.07, "unenhanced_sommerfeld_coefficient_mJ_per_K2_per_mol_of_atoms": 0.16, "density_g_per_cm3": 5.79, "volume_Å3_per_atom": 20.04, "magnetic_order": "none", "formation_energy_with_spin_orbit_eV_per_atom": -0.194, "band_gap_with_spin_orbit_eV": 0.0, "states_at_fermi_level_with_spin_orbit_per_eV_per_atom": 0.08, "dimensions_of_bonding": 3, "is_polar": false, "nearest_neighbours_Å": {"Zn–P": 2.34, "Tl–P": 3.33}, "neighbours": {"Zn1": "4 P (1 at 2.37 and 3 at 2.53 Å) and 6 Zn (3 at 3.07 and 3 at 3.08 Å) [ZnP₄ tetrahedron, angles 105 to 114°]", "Zn2": "4 P (3 at 2.34 and 1 at 3.04 Å) and 3 Zn at 3.07 Å [ZnP₄, with angles of 99 and 118°]", "Tl": "6 P at 3.33 Å", "P1": "8 Zn (6 at 2.53 and 2 at 3.04 Å)", "P2": "4 Zn (3 at 2.34 and 1 at 2.37 Å) and 3 Tl at 3.33 Å"}, "shortest_distances_of_other_pairs_Å": {"Zn–Tl": 3.59}, "lowest_mixture_of_other_formulas": [{"formula": "Zn3P2", "space_group": "P4_2/nmc", "share_of_atoms": 0.781, "formation_energy_eV_per_atom": -0.277, "structure_is_from": "the Materials Project"}, {"formula": "Tl", "share_of_atoms": 0.125}, {"formula": "ZnP2", "space_group": "P4_32_12", "share_of_atoms": 0.094, "formation_energy_eV_per_atom": -0.331, "structure_is_from": "the Materials Project"}], "energy_above_that_mixture_meV_per_atom": 37}, "structure": {"cell": {"a": 4.002, "c": 34.676}, "sites": [["Zn", "6c", 0, 0, 0.1961], ["Zn", "6c", 0, 0, 0.4124], ["Tl", "3a", 0, 0, 0], ["P", "3b", 0, 0, 0.5], ["P", "6c", 0, 0, 0.2643]], "relaxed_in": "r²SCAN", "before_relaxation": {"source": "a calculated one, made by putting other elements into a structure from the Materials Project or the Crystallography Open Database and relaxing it with the learned potential PET-OMat", "space_group": "R-3m", "cell": {"a": 4.036, "c": 35.299}, "sites": [["Zn", "6c", 0, 0, 0.1956], ["Zn", "6c", 0, 0, 0.4121], ["Tl", "3a", 0, 0, 0], ["P", "3b", 0, 0, 0.5], ["P", "6c", 0, 0, 0.2634]]}}, "notes_on_the_results": {"notes": ["Through its 4 P, Zn1 shares edges with 6 Zn, and corners with 12 Zn (Zn–P–Zn 105 to 180°) and 3 Tl. Through its 4 P, Zn2 shares edges with 3 Zn and 3 Tl, and corners with 10 Zn (Zn–P–Zn 114 to 180°) and 3 Tl. Through its 6 P, Tl shares edges with 6 Zn and 6 Tl, and corners with 12 Zn.", "No lower state came from starting with parallel spins.", "It has no gap, as the valence and conduction bands overlap, by at least 0.36 eV.", "With spin–orbit coupling it has no gap, as the valence and conduction bands overlap by at least 0.42 eV. Without it there is none, as they overlap by at least 0.36 eV. The two overlaps come from different k-points, so a change in them needn't all be the coupling's."]}, "run_times": {"relaxation_and_ground_state": ["The learned potential PET-MAD, first guess at the structure, which DFT may not use (8 atoms): 11 s on 4 vCPUs (AMD EPYC).", "Our DFT code, r²SCAN single point, 4 runs (8 atoms): from 5 s (100 k-points, spin-polarised) to 11 s (196 k-points, spin-polarised, light settings) on 4 vCPUs, summing to 28 s.", "Our DFT code, r²SCAN relaxation, 3 runs (8 atoms): from 13 s (128 k-points, 6 steps) to 28 s (338 k-points, 5 steps) on 4 vCPUs (Intel Xeon), summing to 63 s.", "Our DFT code, r²SCAN single point with band energies, 3 runs (8 atoms, 392 k-points): from 8 s (bands at 40 k-points) to 20 s (bands at 495 k-points) on 4 vCPUs, summing to 48 s.", "Our DFT code, r²SCAN single point with density of states (8 atoms, 98 k-points, 784-point k-mesh for the density of states): 10 s on 4 vCPUs (Intel Xeon Platinum 8488C).", "Our DFT code, r²SCAN+SOC single point with density of states (8 atoms, 98 k-points, 784-point k-mesh for the density of states): 3 s on one H100 GPU.", "Our DFT code, r²SCAN+SOC single point with band energies (8 atoms, 98 k-points, bands at 10 k-points): 12 s on 4 vCPUs (Intel Xeon 6975P-C).", "Together these used 11 vCPU-minutes and 3 s of an H100."]}}